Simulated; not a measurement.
{"formula": "Rb6AtCl5", "space_group": "C2/m", "property": "spin–orbit splittings at the band edges", "method": {"name": "r²SCAN with spin–orbit coupling", "program": "dft", "known_error": "In our tests on 11 semiconductors with no atom heavier than tellurium, r²SCAN's split-off energies were typically 5% under the measured ones (in Carrier and Wei, arXiv:cond-mat/0403409), while its gaps are usually too narrow, and its spin splittings have had only one test against measurement (Sakano et al., arXiv:1205.3005)."}, "notes": ["The bands, and so the gap, were made self-consistent with spin–orbit coupling, with no atom moved.", "The crystal has an inversion, which with time reversal keeps every level twofold, so no band's spins are split.", "The remaining notes are on the crystal's structure and ground state.", "Nearly all the compounds of At from which the hull is built are copies of like elements' compounds, so a missing competing phase is likelier than usual.", "Spin–orbit coupling, left out unless a result names it, is strong in At. In our r²SCAN tests it raised four astatides' formation energies by 0.2 eV per At atom, lowered KAtF₄'s by as much, and narrowed the astatides' gaps by up to 0.9 eV.", "The gap in r²SCAN+rVV10 is typically 20 to 30% too narrow, by our tests.", "With spin–orbit coupling a gap in r²SCAN+rVV10 is usually too narrow, so it needn't be nearer the real one than the gap without."], "structure": {"cell": {"a": 8.234, "b": 14.236, "c": 8.218, "beta": 109.67}, "sites": [["Rb", "4i", 0.2683, 0, 0.7384], ["Rb", "8j", 0.2337, 0.3214, 0.7393], ["At", "2a", 0, 0, 0], ["Cl", "2d", 0, 0.5, 0.5], ["Cl", "4g", 0, 0.3324, 0], ["Cl", "4h", 0, 0.1602, 0.5]], "relaxed_in": "r²SCAN+rVV10", "starting_structure": "a guess, made by putting other elements into another crystal's structure, with its cell estimated from like compounds, by learned potentials and a fit to DFT's volumes"}, "values": {"r²SCAN_gap_without_the_coupling_eV": 4.5, "r²SCAN_gap_with_the_coupling_eV": 3.84, "valence_top_at": "Γ", "conduction_bottom_at": "Γ", "valence_spin_splitting_meV": 0, "valence_spin_splitting_coefficient_α_eV_Å": 0, "conduction_spin_splitting_meV": 0, "conduction_spin_splitting_coefficient_α_eV_Å": 0}, "ground_state": {"method": "r²SCAN+rVV10", "program": "dft", "energy_above_hull_meV_per_atom": 26, "magnetic_order": "none"}, "notes_on_the_results": {"notes": ["Without the coupling, the valence edge at Γ has three levels within 79 meV. With it, the second pair of levels there lies 51 meV lower than the first, and the third 1.71 eV lower. The closest fit to one threefold level has a split-off energy of 1.68 eV. That doesn't count as a value, since without the coupling another level lies 1.04 eV lower, and the coupling here may be strong enough to mingle the two.", "Without the coupling, the conduction edge isn't a threefold level that lies clear of the other bands, so it gets no split-off energy."]}, "run_times": {"this_property": ["r²SCAN single point, 2 runs (12 atoms): 5 s (3×3×3 k-mesh) and 12 s (100 k-points) on 4 vCPUs (AMD EPYC).", "r²SCAN single point with band energies (12 atoms, 3×3×3 k-mesh, bands at 75 k-points): 10 s on 16 vCPUs (Intel Xeon).", "r²SCAN single point with band energies (12 atoms, 3×3×3 k-mesh, bands at 5 k-points): 6 s on 4 vCPUs (AMD EPYC).", "r²SCAN+SOC single point with band energies (12 atoms, 3×3×3 k-mesh, with a search for the band edges over many further k-points): 4.7 min on 16 vCPUs (Intel Xeon).", "Together these used 79 vCPU-minutes."]}}